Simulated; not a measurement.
{"property": "charge levels of a point defect", "host": "3C-SiC", "formula": "SiC", "space_group": "F-43m", "defect": "O on a site of C", "symbol": "O_C", "method": "The defects' values and the gaps are calculated by DFT, and not measured. The main ones are the hybrid HSE06's, with r²SCAN's beside them where those were obtained. The program is the DFT code, a plane-wave PAW code, at 420 eV, with one mean-value k-point in each supercell. In every functional the cell is held at r²SCAN's lattice, and the host's sites and the distances between them are r²SCAN's. At each charge r²SCAN relaxed many starts in the small cell (sites, bonds made or broken, spins and random moves), and the best of those in the main cell. HSE06 then relaxed the best few at the charges that might be stable, with further starts where a carrier might settle on one atom. In the main cell the lowest states' energies add r²SCAN's change from that k-point to a 2×2×2 mesh. Charged cells have Kumagai and Oba's correction (Phys. Rev. B 89, 195205), by our own code, with the static permittivity. Band edges are the perfect crystal's in the same functional, a hybrid's from a coarse mesh plus r²SCAN's change to a fine one, and they aren't shifted to the measured gap. As a check of the size, r²SCAN's lowest structures were relaxed again in the large cell. There is no spin–orbit coupling, dispersion term or vibrational energy. Each run's spin is collinear and fixed. Open shells with no net spin were tried only on dangling bonds in a covalent crystal, or where some moments had turned over by themselves. Holes on separate anions were mostly tried only with parallel spins, so their net spin is undecided.", "known_error": "Against 60 measured levels of pairs, most of them in Si and none a deep one in an oxide, this method's HSE06 missed by 0.09 eV on average and by at most 0.42, so close levels or spins may be in the wrong order, and 14 of the 60 came out metastable or at or beyond a band's edge. Against 18 measured binding energies HSE06 missed by 0.21 eV on average and by at most 0.74, nearly always binding too strongly. Other functionals' values weren't checked against measurements. Levels in wide-gap oxides and nitrides are probably less sure, since they move with the share of exact exchange. The large cell moved about 95% of r²SCAN's levels and bindings by 0.09 eV or less, though it tends to move a layered host's further. Searching 61 defects again, with three times the random moves, found a lower state in HSE06 for 5 of them, by 0.2 to 0.5 eV, and at 7 of 183 stable charges.", "definitions": "Each charge has the lowest sites, shape and spin that were found for it, so a level may join states on unlike sites. Levels are thermodynamic. Stable charges, structures and unlabelled values are HSE06's. A level at or just beyond an edge is of a localised state, and may lie inside the real gap, above all where HSE06's is too narrow. Another functional's values are for the same charges, from its own valence band, and may lie outside its own gap. They're left out where no such state was obtained in it, or its lowest isn't counted. A state isn't counted if a carrier has over 30% of its weight spread on the far half of the atoms, so shallow, hydrogen-like levels are missing, and such a donor or acceptor shows as charged across the gap. Nor is one in which the host breaks down at an extreme charge, by joining its anions with more holes than the parts bring or by further atoms leaving their sites, though most that have a milder charge's shape do count, as do most pairs with v_O at +2. Such states weren't searched in full. A state's energy is its cell's less the perfect cell's, with its electrons exchanged at the valence band's top and no reservoir for its atoms. Its nearest atoms are in Å from its middle. An atom's moment is the spin in its share of the cell, which can be a neighbour's dangling bond's. A small v is a vacancy.", "notes_with_values_in_HSE06_unless_they_name_another_method": [], "band_gap_eV": {"HSE06": 2.23, "r2SCAN": 1.71}, "stable_charges_in_HSE06": [2, 1, 0], "charge_transition_levels": [{"transition": "(+2/+1)", "above_valence_band_eV": {"HSE06": 1.89, "r2SCAN": 1.44, "r2SCAN_in_the_large_cell": 1.39}, "below_conduction_band_in_HSE06_eV": 0.34}, {"transition": "(+1/0)", "above_valence_band_eV": {"HSE06": 2.2, "r2SCAN": 1.74, "r2SCAN_in_the_large_cell": 1.66}, "below_conduction_band_in_HSE06_eV": 0.02}], "states": [{"method": "HSE06, with r²SCAN's change to the finer mesh in its energy", "charge": 2, "stable_for_fermi_levels_eV": [0.0, 1.89], "net_spin_μB": 0, "structure": "One O lies on a 4-fold site of C, with 4 Si at 2.00 to 2.01 Å.", "energy_eV": {"HSE06": -318.011}, "of_which_Kumagai_Oba_correction_eV": 0.597, "nearest_atoms": ["O 0.00 0.00 0.00", "Si -1.16 -1.16 -1.15", "Si 1.16 1.16 -1.16", "Si -1.16 1.16 1.16", "Si 1.16 -1.16 1.16"]}, {"method": "HSE06, with r²SCAN's change to the finer mesh in its energy", "charge": 1, "stable_for_fermi_levels_eV": [1.89, 2.2], "net_spin_μB": 1, "structure": "One O lies on a 4-fold site of C, with 4 Si at 1.99 to 2.02 Å. No atom near it has a moment of 0.1 μB.", "energy_eV": {"HSE06": -316.121}, "of_which_Kumagai_Oba_correction_eV": 0.171, "nearest_atoms": ["O 0.00 0.00 0.00", "Si 1.15 1.15 -1.15", "Si 1.16 -1.17 1.17", "Si -1.17 -1.17 -1.16", "Si -1.17 1.16 1.17"]}, {"method": "HSE06, with r²SCAN's change to the finer mesh in its energy", "charge": 0, "stable_for_fermi_levels_eV": [2.2, 2.23], "net_spin_μB": 0, "structure": "One O lies on a 4-fold site of C, with 4 Si at 1.90 to 2.43 Å.", "energy_eV": {"HSE06": -313.918}, "of_which_Kumagai_Oba_correction_eV": 0, "nearest_atoms": ["O 0.00 0.00 0.00", "Si 1.02 1.02 -1.23", "Si 1.03 -1.24 1.03", "Si -1.24 1.03 1.03", "Si -1.41 -1.41 -1.40"]}], "search": {"charges_tried": [-2, -1, 0, 1, 2, 3, 4], "r2SCAN_relaxations_in_the_small_cell": 319, "r2SCAN_relaxations_in_the_main_cell": 16, "HSE06_relaxations": 5}, "host_crystal": {"lattice": "relaxed in r²SCAN", "primitive_cell_Å": ["2.1781 -2.1781 0.0000", "-2.1781 0.0000 -2.1781", "2.1781 2.1781 0.0000"], "atoms_Å": ["Si 0.0000 0.0000 0.0000", "C 1.0891 -1.0891 -1.0891"], "static_permittivity_in_r2SCAN_xx_yy_zz": [9.8, 9.8, 9.8], "supercells": {"small": {"atoms": 90, "nearest_image_Å": 10.2}, "main": {"atoms": 216, "nearest_image_Å": 13.1, "matrix": [[-3, 0, 3], [-3, 0, -3], [-3, -6, -3]], "k_point": [0.23, -0.23, -0.25]}, "large": {"atoms": 512, "nearest_image_Å": 17.4}}}, "run_times": ["search of many r²SCAN relaxations, four at a time, in the small cell, 7 runs (90 atoms): 244 to 1,164 s each on 16 vCPUs (AMD EPYC).", "r²SCAN relaxation, in the main cell, 17 runs: 47 to 180 s each on 8 vCPUs (AMD EPYC).", "HSE06 band edges, in the primitive cell (2 atoms): 6 s on 32 vCPUs (AMD EPYC).", "r²SCAN band edges, in the primitive cell, 2 runs (2 atoms): 4 to 17 s each on 32 vCPUs (AMD EPYC).", "HSE06 relaxation, in the main cell, 6 runs: 5 to 13 s each on one H100.", "r²SCAN single point, in the main cell on 2×2×2 k-points, 10 runs: 59 to 147 s each on 16 vCPUs (AMD EPYC).", "r²SCAN single point, in the main cell, 4 runs: 38 to 80 s each on 8 vCPUs (AMD EPYC).", "r²SCAN relaxation, in the large cell, 4 runs: 6 to 10 s each on one H100."]}